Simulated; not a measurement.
{"formula": "InAl2N3", "space_group": "Cc", "property": "refractive index and optical absorption", "method": {"name": "r²SCAN by independent particles, moved to HSE06's gap, without excitons, local fields, phonons or spin–orbit coupling", "program": "dft", "known_error": "In our tests on 54 crystals with direct gaps over 1.2 eV, it missed the refractive index measured below the gap by 3% on average, while Abbe numbers were about a quarter too high, and absorption near the edge was often only half the measured."}, "notes": ["The onsets share the error of HSE06's gap. In our tests on 150 semiconductors to which it gave 1 to 4 eV, HSE06 missed the measured gap by 0.3 eV on average, and was up to about 1 eV too narrow in ionic ones.", "The remaining notes are on the crystal's structure and ground state.", "The gap in r²SCAN is typically 20 to 30% too narrow, by our tests."], "values": {"refractive_index_at_long_wavelengths": 2.19, "electronic_permittivity": 4.79, "refractive_index_at_589_nm": 2.26, "refractive_index_at_589_nm_by_polarisation": {"at 11° from c": 2.24, "along b": 2.27, "at 29° from a": 2.28}, "birefringence_at_long_wavelengths": 0.033, "birefringence_at_589_nm": 0.037, "abbe_number": 21, "onset_of_direct_absorption_at_1_per_μm_eV": 3.33, "onset_above_band_gap_eV": 0.11, "onset_of_direct_absorption_at_10_per_μm_eV": 4.1, "direct_absorption_at_589_nm_per_μm": 0, "efficiency_of_an_ideal_solar_cell_0.5_μm_thick_by_direct_absorption_percent": 2.1}, "structure": {"cell": {"a": 5.59, "b": 9.73, "c": 5.554, "beta": 108.9}, "sites": [["In", "4a", 0, 0.0875, 0], ["Al", "4a", 0.0003, 0.4175, 0.9971], ["Al", "4a", 0.4979, 0.2444, 0.9965], ["N", "4a", 0.3524, 0.3987, 0.0962], ["N", "4a", 0.3589, 0.2309, 0.6312], ["N", "4a", 0.407, 0.0811, 0.1343]], "relaxed_in": "r²SCAN", "starting_structure": "a calculated one from the Alexandria database"}, "ground_state": {"method": "r²SCAN", "program": "dft", "energy_above_hull_meV_per_atom": 50, "magnetic_order": "none"}, "notes_on_the_results": {"notes": ["Every transition is moved up by 0.74 eV, which makes the least direct gap 3.27 eV, as in HSE06. The band gap in HSE06 is 3.22 eV, and without phonons nothing is absorbed between the two.", "The transition across r²SCAN's least direct gap, at Γ, is allowed: its Kane energy 2|p|²/m is 2.84 eV, as a mean over polarisations. Another strong transition lies only 0.11 eV higher, and isn't counted.", "Some polarisation reaches 1 per μm at 3.28 eV, and at 3.41 eV all of them do, a spread of 0.13 eV. The first polarisation lies nearly perpendicular to the ab plane and the last along b, 90° apart.", "Up to 10 eV, the mean ε₂, smoothed, has a peak of 6.3 at 7.1 eV.", "The remaining notes are on the crystal's structure and ground state.", "Another structure of this formula, one from the Materials Project in space group Cmc2_1, lies 42 meV per atom below the crystal."]}, "run_times": {"this_property": ["HSE06 single point (12 atoms, 4×4×4 k-mesh): 12 s on 16 vCPUs (AMD EPYC).", "r²SCAN single point with independent-particle optics, 2 runs (12 atoms, 5×5×5 k-mesh): 14 s (1 k-point for the optics, 19 empty bands) and 4.2 min (33 empty bands) on 4 vCPUs (AMD EPYC).", "Together these used 21 vCPU-minutes."]}}